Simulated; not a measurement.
{"formula": "Cd2FeI6", "space_group": "C2/m", "property": "effective masses", "method": {"name": "r²SCAN+U+rVV10 without spin–orbit coupling or phonons, as the bare bands' conductivity masses, averaged over each edge's carriers at 300 K", "program": "The DFT code and BoltzTraP2 26.3.1", "known_error": "We have no test on magnets, whose masses depend strongly on the functional and the U."}, "notes": ["The layers lie in the ab plane.", "A carrier's mass is the harmonic mean over directions.", "The distance to the next band is the least at one k-point, among the states within 0.1 eV of the edge.", "Spin–orbit coupling on its heavy atoms can change the masses markedly.", "The moments are held in their order, which a real crystal may have lost at 300 K. Another order, even of nearly the same energy, can halve or double a heavy mass.", "Values are capped at 50 mₑ. A heavier mass is only rough, and the interpolation's noise can make it far too light.", "These masses can depend strongly on the U, and with the same U two codes differed by a quarter in one of our tests. Real carriers in such a crystal may hop as small polarons, which are left out.", "The remaining notes are on the crystal's structure and ground state.", "In our tests on five chlorides and bromides, the gap in r²SCAN with a U was up to 1.5 eV too narrow.", "With spin–orbit coupling a gap in r²SCAN+U+rVV10 is usually too narrow, so it needn't be nearer the real one than the gap without.", "r²SCAN+U+rVV10 can choose the wrong magnetic order, or give one to a crystal that really has none.", "With a U, an order of the d orbitals can distort a crystal far more than it really does."], "caution": "The crystal's structure or ground state is in some doubt; see the notes after the results.", "values": {"electron_mass_mₑ": 1.6, "electron_masses_by_direction_mₑ": {"along b": 0.7, "along a": 2.5, "along c": "over 50"}, "electron_mass_within_layers_mₑ": 1.1, "electron_density_of_states_mass_mₑ": 2.7, "effective_density_of_conduction_states_at_300_K_per_cm3": 1.1e+20, "distance_to_the_next_conduction_band_of_its_spin_eV": 0.2, "hole_mass_mₑ": 2.0, "hole_masses_by_direction_mₑ": {"along b": 1.3, "along a": 1.5, "along c": 18}, "hole_mass_within_layers_mₑ": 1.4, "hole_density_of_states_mass_mₑ": 6.9, "effective_density_of_valence_states_at_300_K_per_cm3": 4.5e+20, "distance_to_the_next_valence_band_of_its_spin_eV": 0.0}, "structure": {"cell": {"a": 7.279, "b": 12.533, "c": 6.866, "beta": 90.03}, "sites": [["Cd", "4g", 0, 0.3337, 0], ["Fe", "2a", 0, 0, 0], ["I", "4i", 0.3221, 0, 0.7546], ["I", "8j", 0.1609, 0.1604, 0.2454]], "relaxed_in": "r²SCAN+U+rVV10 (U = 2.5 eV on Fe)", "starting_structure": "a calculated one, made by putting other elements into a structure from the Materials Project or the Crystallography Open Database and relaxing it with the learned potential PET-OMat"}, "ground_state": {"method": "r²SCAN+U+rVV10", "program": "dft", "energy_above_hull_meV_per_atom": 4, "magnetic_order": "antiferromagnetic"}, "notes_on_the_results": {"notes": ["Electrons: 0.70 mₑ along b, 2.46 along a and 89 along c, with a harmonic mean of 1.63. Within the layers the mass runs from 0.70 mₑ along b to 2.46 along a, with a harmonic mean of 1.09. Their density-of-states mass, with all bands and valleys, is 2.68 mₑ. At the edge's own wavevector, the next band of its spin lies 0.30 eV higher. Among the states within 0.1 eV of the edge, that vertical distance falls to about 0.20 eV.", "The magnetic cell is twice as large as the crystal's primitive cell. That folds the bands, so the next band can be the same one, brought from another wavevector.", "The remaining notes are on the crystal's structure and ground state.", "The crystal's structure is within 0.1 Å of space group P-31m.", "The crystal's relaxation began in space group P-31m with 9 atoms in the primitive cell, and didn't keep that symmetry.", "The ground state's band edges weren't searched for again with spin–orbit coupling, so its gap with that may be too wide."]}, "run_times": {"this_property": ["r²SCAN+U+rVV10 single point with band energies, 7 runs (18 atoms, 60 k-points, spin-polarised): from 31 s (bands at 2 k-points) to 6.5 min (bands at 320 k-points) on 16 vCPUs, summing to 18 min.", "BoltzTraP2, band interpolation and Boltzmann transport (18 atoms, 28 bands, 665 irreducible k-points): 22 s on 4 vCPUs (Intel Xeon).", "Together these used 4.9 vCPU-hours."]}}